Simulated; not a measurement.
{"formula": "Ba2Ir3CuSn4", "space_group": "P-4m2", "property": "Bader charges", "method": {"name": "r²SCAN, with Bader's analysis of the density", "program": "our DFT code", "known_error": "In our tests on over 100 crystals, our DFT code's and VASP's mean charges of an element differed by 0.01 e in the median, and by about 0.3 e at most, in perchlorates, where our DFT code's match a calculation with all the electrons."}, "notes": ["Sites are numbered by element in the order of the structure's list, and are given only where an element's atoms differ by 0.05 e or more.", "A Bader charge is not an oxidation state: in a salt it's usually smaller, and in an alloy it also counts how the atoms share the space.", "Our own script averages the atoms' charges, and gives any maximum of the density on a bond between two like atoms of a non-metal or metalloid to those atoms.", "Electrons between the atoms, as in an electride, count as an atom's unless the density has a maximum there.", "The values leave out spin–orbit coupling."], "values": {"mean_charges_e": {"Ba": 1.28, "Ir": -1.29, "Cu": -0.2, "Sn": 0.37}, "charges_of_unlike_sites_e": {"Ir1": -1.14, "Ir2": -1.36, "Sn1": 0.52, "Sn2": 0.52, "Sn3": 0.23}, "mean_basin_volumes_Å3": {"Ba": 24.9, "Ir": 27.1, "Cu": 17.3, "Sn": 21.6}}, "structure": {"cell": {"a": 4.693, "c": 10.664}, "sites": [["Ba", "2g", 0, 0.5, 0.2438], ["Ir", "1a", 0, 0, 0], ["Ir", "2g", 0, 0.5, 0.6265], ["Cu", "1b", 0.5, 0.5, 0], ["Sn", "1c", 0.5, 0.5, 0.5], ["Sn", "1d", 0, 0, 0.5], ["Sn", "2g", 0, 0.5, 0.8789]], "relaxed_in": "r²SCAN", "starting_structure": "a calculated one from the Alexandria database"}, "ground_state": {"method": "r²SCAN", "program": "our DFT code", "energy_above_hull_meV_per_atom": 62, "magnetic_order": "none"}, "run_times": {"this_property": ["Our DFT code, r²SCAN single point with Bader charges (10 atoms, 384 k-points): 67 s on 4 vCPUs (AMD EPYC)."]}}